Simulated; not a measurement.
{"formula": "C10H14ClNO3", "space_group": "P2_1", "property": "refractive index and optical absorption", "method": {"name": "r²SCAN+rVV10 by independent particles, moved to HSE06's gap, without excitons, local fields, phonons or spin–orbit coupling", "program": "dft", "known_error": "In our tests on three crystals of molecules or rare-gas atoms the refractive index was 6 to 9% too high, partly because their relaxed cells are denser than the measured ones."}, "notes": ["Local fields, which are strong in a molecule or a molecular ion, would lower the index most along its bonds, and can halve the birefringence, though they hardly changed a carbonate's.", "The onsets rest on HSE06's gap, which is too narrow in such crystals, and leave out excitons, which lower a real edge and so take back much of that error, or reverse it. In our two tests, that gap lay 0.3 and 0.4 eV above the measured edge of absorption.", "Coordinates of k are in the reciprocal axes of the conventional cell.", "The remaining notes are on the crystal's structure and ground state.", "In a crystal of molecules, the gap in r²SCAN+rVV10 was typically 35 to 45% narrower than by G₀W₀ in our tests."], "caution": "The crystal's structure or ground state is in some doubt; see the notes after the results.", "values": {"refractive_index_at_long_wavelengths": 1.68, "electronic_permittivity": 2.81, "refractive_index_at_589_nm": 1.71, "refractive_index_at_589_nm_by_polarisation": {"at 47° from a": 1.61, "along b": 1.73, "at 26° from c": 1.78}, "birefringence_at_long_wavelengths": 0.155, "birefringence_at_589_nm": 0.173, "abbe_number": 31, "onset_of_direct_absorption_at_1_per_μm_eV": 4.72, "onset_above_band_gap_eV": 0.0, "onset_of_direct_absorption_at_10_per_μm_eV": 4.73, "direct_absorption_at_589_nm_per_μm": 0, "efficiency_of_an_ideal_solar_cell_0.5_μm_thick_by_direct_absorption_percent": 0.0}, "structure": {"cell": {"a": 9.515, "b": 5.388, "c": 11.245, "beta": 110.67}, "sites": [["C", "2a", 0.0429, -0.0144, 0.1398], ["C", "2a", 0.1903, 0.6552, 0.8719], ["C", "2a", 0.1568, 0.6245, 0.5703], ["C", "2a", 0.1782, 0.5, 0.47], ["C", "2a", 0.2013, 0.9993, 0.7171], ["C", "2a", 0.2289, 0.8501, 0.6145], ["C", "2a", 0.2654, 0.8906, 0.8511], ["C", "2a", 0.2707, 0.6012, 0.4098], ["C", "2a", 0.3254, 0.9433, 0.5563], ["C", "2a", 0.3463, 0.8233, 0.4547], ["H", "2a", 0.0044, 0.9384, 0.039], ["H", "2a", 0.0306, 0.8256, 0.1947], ["H", "2a", 0.0801, 0.5451, 0.6123], ["H", "2a", 0.0812, 0.027, 0.696], ["H", "2a", 0.1227, 0.3249, 0.4361], ["H", "2a", 0.1584, 0.05, 0.1736], ["H", "2a", 0.2517, 0.0287, 0.9174], ["H", "2a", 0.2515, 0.1827, 0.7215], ["H", "2a", 0.3373, 0.5819, 0.2685], ["H", "2a", 0.3824, 0.118, 0.5892], ["H", "2a", 0.4525, 0.6825, 0.8475], ["H", "2a", 0.4731, 0.8232, 0.9861], ["H", "2a", 0.4182, 0.9046, 0.4088], ["H", "2a", 0.481, 0.9935, 0.8635], ["O", "2a", 0.044, 0.6921, 0.8412], ["O", "2a", 0.2557, 0.4629, 0.9127], ["O", "2a", 0.2813, 0.4789, 0.3081], ["N", "2a", 0.4288, 0.8424, 0.8884], ["Cl", "2a", 0.4361, 0.8396, 0.1711]], "relaxed_in": "r²SCAN+rVV10", "starting_structure": "a measured one from the Crystallography Open Database"}, "ground_state": {"method": "r²SCAN+rVV10", "program": "dft", "energy_above_hull_meV_per_atom": 168, "magnetic_order": "none"}, "notes_on_the_results": {"notes": ["Every transition is moved up by 0.89 eV, which makes the least direct gap 4.72 eV, as in HSE06. That is also its band gap.", "The transition across r²SCAN+rVV10's least direct gap, at a point near k = (0.03, 0.42, 0.47), is weak: its Kane energy 2|p|²/m is 0.19 eV, as a mean over polarisations. Several states lie at each end, and the Kane energy is summed over those at one end. The first transition at that point whose mean Kane energy is 1 eV or more lies 0.41 eV higher. But absorption is strong just above that gap, so the transition across the least direct gap doesn't describe the edge.", "Up to 12 eV, the mean ε₂, smoothed by 0.1 eV, has 5 peaks, of which the lowest in energy and the most prominent are 1.1 at 5.1 eV, 4.0 at 5.8 eV, 2.1 at 6.6 eV and 1.1 at 7.5 eV.", "The remaining notes are on the crystal's structure and ground state.", "The crystal's relaxation moved far from the starting structure.", "Its volume ends 6% smaller than in the measured structure from which it began. The calculation leaves out thermal and zero-point expansion."]}, "run_times": {"this_property": ["HSE06 single point with band energies (58 atoms, 12 k-points, bands at 10 k-points): 82 s on 16 vCPUs (Intel Xeon).", "r²SCAN+rVV10 single point with independent-particle optics (58 atoms, 36 k-points, 18-point k-mesh for the optics, 219 bands, k·p interpolation between the k-points): 26 s on 16 vCPUs (AMD EPYC).", "r²SCAN+rVV10 single point with independent-particle optics (58 atoms, 36 k-points, 1 k-point for the optics, 86 empty bands): 48 s on 16 vCPUs (Intel Xeon).", "Together these used 42 vCPU-minutes."]}}